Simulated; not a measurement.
{"formula": "HfMnSi", "space_group": "P4/nmm", "property": "orbital make-up of the electronic states", "method": {"name": "r²SCAN, with Löwdin's projections of the states", "program": "our DFT code", "known_error": "In our tests on 61 crystals, our DFT code and VASP agreed within 0.05 eV on a centre and 1 point on a share nine times in ten, but another choice of orbitals often changes a share by 10 to 60% of itself, and typically moves a centre by 0.1 eV, or by 0.3 for an early metal's d and 0.7 for a metal's p."}, "notes": ["Our DFT code projects the states on free atoms' orbitals, made orthogonal by Löwdin's method, and our own script averages over energy, so counts and shares are approximate.", "A shell's centre is the mean energy of the middle 80% of its filled states, over all its element's atoms, and its marks are the means around their 10% and 90% points. Its count includes its share of the bonds, so a formally empty shell has one too.", "Energies are from the Fermi level, and states are counted down to −12 eV, or −17 for Hf 5d and Si 3p. A shell may have gaps between its marks, so its centre is a mean and needn't be a level. Weight in a distant band can pull a mark far out, and the centre too.", "Densities of states are of both spins, and are converged to about 5%, except beside narrow peaks and in dips. Those at the Fermi level are averaged over about 0.1 eV, so beside a steep edge they take in its tail.", "The rest of the states lies in shells that aren't named, such as most elements' outer s, or in no orbital, as between the atoms. Most metals' empty p shells aren't projected on, so their neighbours' counts and shares take in part of that weight.", "These states are calculated without spin–orbit coupling, which would split Hf 5d.", "The remaining notes are on the crystal's structure and ground state.", "r²SCAN can give a metal moments that are too large, or that the real one lacks, and can choose the wrong order."], "caution": "The crystal's structure or ground state is in some doubt; see the notes after the results.", "structure": {"origin_choice": 2, "cell": {"a": 3.701, "c": 6.762}, "sites": [["Hf", "2c", 0.25, 0.25, 0.3468], ["Mn", "2a", 0.75, 0.25, 0], ["Si", "2c", 0.25, 0.25, 0.7605]], "relaxed_in": "r²SCAN", "starting_structure": "a calculated one from the Alexandria database"}, "values": {"filled_shells": {"Hf 5d": {"electrons_per_atom": 3.2, "centre_eV": -2.32, "lower_mark_eV": -6.5, "upper_mark_eV": -0.5}, "Mn 3d": {"electrons_per_atom": 5.9, "centre_eV": -2.13, "lower_mark_eV": -4.2, "upper_mark_eV": -0.7}, "Si 3p": {"electrons_per_atom": 3.2, "centre_eV": -3.38, "lower_mark_eV": -5.5, "upper_mark_eV": -1.3}}, "states_at_the_fermi_level_per_eV_per_atom": 0.52, "mean_states_per_eV_per_atom_in_ranges_from_the_fermi_level": {"−1.5 to 0 eV": 0.89, "−0.3 to 0 eV": 0.56, "0 to 0.3 eV": 0.54, "0 to 1.5 eV": 0.52}, "shares_at_the_fermi_level_percent": {"Mn 3d": 45, "Hf 5d": 41, "Si 3p": 7, "the rest": 8}, "states_at_the_fermi_level_per_eV_per_atom_of_its_element": {"Hf 5d": 0.64, "Mn 3d": 0.7, "Si 3p": 0.11}}, "ground_state": {"method": "r²SCAN", "program": "our DFT code", "energy_above_hull_meV_per_atom": 40, "magnetic_order": "antiferromagnetic"}, "notes_on_the_results": {"notes": ["Within 1.5 eV of the Fermi level the density of states, per eV and atom and averaged over about 0.1 eV, is highest (1.38) at −1.20 eV. It stays above half of that from −1.88 to −0.63 eV, which reaches beyond those 1.5 eV. Within 1.5 eV of the Fermi level it is lowest (0.30) at +0.45 eV.", "The remaining notes are on the crystal's structure and ground state.", "The crystal lies 40 meV per atom above another structure of this formula, one from the Materials Project in space group Pnma."]}, "run_times": {"this_property": ["Our DFT code, r²SCAN single point with density of states (12 atoms, 300 k-points, 1,620-point k-mesh for the density of states, spin-polarised): 45 s on 16 vCPUs (Intel Xeon)."]}}